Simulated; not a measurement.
{"formula": "Li6Gd2UN6", "space_group": "P-31m", "property": "effective masses", "method": {"name": "r²SCAN without spin–orbit coupling or phonons, as the bare bands' conductivity masses, averaged over each edge's carriers at 300 K", "program": "The DFT code and BoltzTraP2 26.3.1"}, "notes": ["A carrier's mass is the harmonic mean over directions.", "The distance to the next band is the least at one k-point, among the states within 0.1 eV of the edge.", "The moments are held in their order, which a real crystal may have lost at 300 K. Another order, even of nearly the same energy, can halve or double a heavy mass.", "In reality an actinide's 5f bands are much changed by spin–orbit coupling and by correlation, which are left out, so the figures for any edge that is made of them are only a rough guide.", "The remaining notes are on the crystal's structure and ground state.", "In our tests against measurement, r²SCAN bound U₂N₃ too strongly, by 0.12 to 0.15 eV per atom, though it had UN's formation energy right.", "The gap in r²SCAN is typically 20 to 30% too narrow, by our tests.", "With spin–orbit coupling a gap in r²SCAN is usually too narrow, so it needn't be nearer the real one than the gap without.", "r²SCAN can choose the wrong magnetic order, or give one to a crystal that really has none."], "caution": "Some of these results are doubtful; see the notes after them.", "structure": {"cell": {"a": 6.059, "c": 5.453}, "sites": [["Li", "6k", 0.3248, 0, 0.3949], ["Gd", "2c", "1/3", "2/3", 0], ["U", "1a", 0, 0, 0], ["N", "6k", 0.3065, 0, 0.7737]], "relaxed_in": "r²SCAN", "starting_structure": "a calculated one, made by putting other elements into a structure from the Materials Project or the Crystallography Open Database and relaxing it with the learned potential PET-OMat"}, "values": {"electron_mass_mₑ": 3.4, "electron_masses_by_direction_mₑ": {"in the ab plane": 3.4, "along c": 3.3}, "electron_density_of_states_mass_mₑ": 5.1, "effective_density_of_conduction_states_at_300_K_per_cm3": 2.9e+20, "distance_to_the_next_conduction_band_of_its_spin_eV": 0.06, "hole_mass_mₑ": 1.3, "hole_masses_by_direction_mₑ": {"in the ab plane": 2.0, "along c": 0.76}, "hole_density_of_states_mass_mₑ": 1.3, "effective_density_of_valence_states_at_300_K_per_cm3": 3.8e+19, "distance_to_the_next_valence_band_of_its_spin_eV": 0.35}, "ground_state": {"method": "r²SCAN", "program": "dft", "energy_above_hull_meV_per_atom": 0, "magnetic_order": "antiferromagnetic", "kind_of_order_is_decided_in_this_method": false}, "notes_on_the_results": {"notes": ["The gap of these bands, 1.33 eV, is well under HSE06's, 2.42, so their edges may be other states than the real ones, or have other shapes.", "The magnetic cell is twice as large as the crystal's primitive cell. That folds the bands, so the next band can be the same one, brought from another wavevector.", "The remaining notes are on the crystal's structure and ground state.", "The magnetic order is undecided, since the lowest states are too close to rank with confidence.", "The gap depends on the order: in r²SCAN and on the same k-points, another state, with a net moment of 14.0 μB per formula unit, has a gap that is 0.13 eV narrower."], "on_the_method": {"known_error": "We have no test on magnets or on bands as narrow as its electrons', whose masses depend strongly on the functional, and whose real carriers often hop as small polarons."}}, "run_times": {"this_property": ["r²SCAN single point with band energies, 5 runs (30 atoms, 144 k-points, spin-polarised): from 36 s (bands at 28 k-points) to 62 s (bands at 320 k-points) on 16 vCPUs, summing to 3.7 min.", "BoltzTraP2, band interpolation and Boltzmann transport (30 atoms, 10 bands, 235 irreducible k-points): 5 s on 4 vCPUs (AMD EPYC).", "Together these used 60 vCPU-minutes."]}}